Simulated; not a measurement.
{"formula": "C9H10ClCuNO3P", "space_group": "P-1", "property": "effective masses", "method": {"name": "r²SCAN+rVV10 without spin–orbit coupling or phonons, as the bare bands' conductivity masses, averaged over each edge's carriers at 300 K", "program": "The DFT code and BoltzTraP2 26.3.1"}, "notes": ["A carrier's mass is the harmonic mean over directions.", "The distance to the next band is the least at one k-point, among the states within 0.1 eV of the edge.", "A density-of-states mass gives the effective density of states at 300 K, and can lie under the conductivity mass where a band isn't parabolic.", "Coordinates of k are in the reciprocal axes of the conventional cell.", "The remaining notes are on the crystal's structure and ground state.", "r²SCAN+rVV10 puts Cu's and Ag's filled d levels too high, so such a compound's gap is typically 0.6 to 1.1 eV too narrow, and can close."], "values": {"electron_mass_mₑ": 4.0, "electron_masses_by_direction_mₑ": {"at 25° from the normal to the ac plane": 2.2, "at 18° from c": 3.7, "at 4° from the normal to the bc plane": 36}, "electron_density_of_states_mass_mₑ": 4.5, "effective_density_of_conduction_states_at_300_K_per_cm3": 2.4e+20, "conduction_bottom_at": "zone-boundary point k = (0, 0.5, 0.5)", "distance_to_the_next_conduction_band_eV": 0.1, "hole_mass_mₑ": 16, "hole_masses_by_direction_mₑ": {"at 11° from [1−1−1]": 11, "at 26° from the normal to the bc plane": 16, "at 20° from b": 26}, "hole_density_of_states_mass_mₑ": 9.4, "effective_density_of_valence_states_at_300_K_per_cm3": 7.3e+20, "valence_top_at": "zone-boundary point k = (0, 0.5, 0.5)", "distance_to_the_next_valence_band_eV": 0.02}, "structure": {"cell": {"a": 7.13, "b": 7.289, "c": 11.796, "alpha": 78.41, "beta": 86.89, "gamma": 68.19}, "sites": [["N", "2i", 0.0793, 0.2399, 0.4955], ["H", "2i", 0.1144, 0.4821, 0.7389], ["H", "2i", 0.1215, 0.6969, 0.3003], ["H", "2i", 0.1225, 0.8901, 0.8833], ["H", "2i", 0.1351, 0.2511, 0.049], ["H", "2i", 0.2182, 0.4448, 0.2754], ["H", "2i", 0.2345, 0.6618, 0.705], ["H", "2i", 0.2831, -0.0152, 0.3287], ["H", "2i", 0.3147, 0.448, 0.6381], ["H", "2i", 0.3582, 0.5213, 0.3645], ["H", "2i", 0.3446, 0.3519, 0.903], ["Cu", "2i", 0.3102, 0.0645, 0.59], ["C", "2i", 0.0398, 0.6711, 0.5775], ["C", "2i", 0.1842, 0.5591, 0.6705], ["C", "2i", 0.2578, 0.5692, 0.2895], ["C", "2i", 0.2625, 0.704, 0.0925], ["C", "2i", 0.282, 0.8634, 0.8901], ["C", "2i", 0.292, 0.216, 0.0712], ["C", "2i", 0.3595, 0.112, 0.1829], ["C", "2i", 0.3821, 0.7654, 0.9957], ["C", "2i", 0.4129, 0.2731, 0.9872], ["P", "2i", 0.3902, 0.9549, 0.7696], ["O", "2i", 0.0871, 0.7223, 0.0841], ["O", "2i", 0.2213, 0.0667, 0.2531], ["O", "2i", 0.3689, 0.6267, 0.1926], ["Cl", "2i", 0.4283, 0.8028, 0.4796]], "relaxed_in": "r²SCAN+rVV10", "starting_structure": "a measured one from the Crystallography Open Database"}, "ground_state": {"method": "r²SCAN+rVV10", "program": "dft", "energy_above_hull_meV_per_atom": 311, "magnetic_order": "none"}, "notes_on_the_results": {"notes": ["The remaining notes are on the crystal's structure and ground state.", "Its volume ends 6% smaller than in the measured structure from which it began. The calculation leaves out thermal and zero-point expansion."], "on_the_method": {"known_error": "We have no test on crystals of molecules or on bands as narrow as its electrons' and holes', whose masses depend strongly on the functional, and whose real carriers often hop as small polarons."}}, "run_times": {"this_property": ["r²SCAN+rVV10 single point with band energies, 5 runs (52 atoms, 18 k-points): from 21 s (bands at 56 k-points) to 90 s (bands at 320 k-points) on 16 vCPUs, summing to 4.2 min.", "BoltzTraP2, band interpolation and Boltzmann transport (52 atoms, 9 bands, 455 irreducible k-points): 7 s on 4 vCPUs (AMD EPYC).", "Together these used 68 vCPU-minutes."]}}